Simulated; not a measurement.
{"formula": "Cu2As", "space_group": "P4/nmm", "property": "orbital make-up of the electronic states", "method": {"name": "r²SCAN, with Löwdin's projections of the states", "program": "our DFT code", "known_error": "In our tests on 61 crystals, our DFT code and VASP agreed within 0.05 eV on a centre and 1 point on a share nine times in ten, but another choice of orbitals often changes a share by 10 to 60% of itself, and typically moves a centre by 0.1 eV, or by 0.3 for an early metal's d and 0.7 for a metal's p."}, "notes": ["Our DFT code projects the states on free atoms' orbitals, made orthogonal by Löwdin's method, and our own script averages over energy, so counts and shares are approximate.", "A shell's centre is the mean energy of the middle 80% of its filled states, over all its element's atoms, and its marks are the means around their 10% and 90% points. Its count includes its share of the bonds, so a formally empty shell has one too.", "Energies are from the Fermi level, and states are counted down to −12 eV, or −17 for As 4s and As 4p. A shell may have gaps between its marks, so its centre is a mean and needn't be a level. Weight in a distant band can pull a mark far out, and the centre too.", "Densities of states are of both spins, and are converged to about 5%, except beside narrow peaks and in dips. Those at the Fermi level are averaged over about 0.1 eV, so beside a steep edge they take in its tail.", "The rest of the states lies in shells that aren't named, such as most elements' outer s, or in no orbital, as between the atoms. Most metals' empty p shells aren't projected on, so their neighbours' counts and shares take in part of that weight."], "structure": {"origin_choice": 2, "cell": {"a": 3.785, "c": 5.855}, "sites": [["Cu", "2a", 0.75, 0.25, 0], ["Cu", "2c", 0.25, 0.25, 0.3007], ["As", "2c", 0.25, 0.25, 0.7145]], "relaxed_in": "r²SCAN", "starting_structure": "a measured one from the Crystallography Open Database"}, "values": {"filled_shells": {"Cu 3d": {"electrons_per_atom": 9.7, "centre_eV": -3.28, "lower_mark_eV": -4.8, "upper_mark_eV": -2.0}, "As 4s": {"electrons_per_atom": 1.8, "centre_eV": -11.43, "lower_mark_eV": -13.0, "upper_mark_eV": -3.9}, "As 4p": {"electrons_per_atom": 4.0, "centre_eV": -4.06, "lower_mark_eV": -6.8, "upper_mark_eV": -0.7}}, "states_at_the_fermi_level_per_eV_per_atom": 0.32, "mean_states_per_eV_per_atom_in_ranges_from_the_fermi_level": {"−1.5 to 0 eV": 0.47, "−0.3 to 0 eV": 0.33, "0 to 0.3 eV": 0.32, "0 to 1.5 eV": 0.25}, "shares_at_the_fermi_level_percent": {"As 4p": 56, "Cu 3d": 30, "As 4s": 3, "the rest": 11}, "states_at_the_fermi_level_per_eV_per_atom_of_its_element": {"Cu 3d": 0.15, "As 4s": 0.026, "As 4p": 0.54}}, "ground_state": {"method": "r²SCAN", "program": "our DFT code", "energy_above_hull_meV_per_atom": 16, "magnetic_order": "none"}, "notes_on_the_results": {"notes": ["Within 1.5 eV of the Fermi level the density of states, per eV and atom and averaged over about 0.1 eV, is highest (0.75) at −1.45 eV. Within 1.5 eV of the Fermi level it is lowest (0.080) at the upper end of that range."]}, "run_times": {"this_property": ["Our DFT code, r²SCAN single point with density of states (6 atoms, 486 k-points, 3,179-point k-mesh for the density of states): 30 s on 4 vCPUs (Intel Xeon)."]}}